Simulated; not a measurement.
{"material": "WN on InAlP₂(001)", "family": "metallic compounds on III–V and II–VI semiconductors", "design": {"semiconductor": "InAlP2", "face": "(001)", "contact": "WN"}, "name": "WN on InAlP₂(001)", "semiconductor": "InAlP2", "semiconductor_face": "(001)", "contact": "WN", "contact_structure": "WC type", "contact_space_group": "P-6m2", "spin": "none, so any magnetic order is left out", "terminating_element": null, "segregated_element": null, "method": "Periodic cells of alternating semiconductor and contact, each with two interfaces and its own orientation of the contact, which takes the strain. The learned potential PET-MAD chose each cell's endings and arrangement. Our DFT code then relaxed all but the semiconductor's middle in r²SCAN (PAW, 480 eV). That build's own runs of the bulk crystals set its energies and levels against tables of the crystals' lattices, energies of formation and HSE06 band edges. Those tables and the comparison with measurements were made beforehand, with older builds of our DFT code. The potential searched the cell twice, on slabs with 6 and with 12 Å of the contact, and the first structure was kept unless the second was over 0.02 J/m² lower by that potential. A barrier joins r²SCAN's Fermi level to the bulk's HSE06 band edges through the electrostatic potential in that middle, with spin–orbit coupling in the valence edge. It and the interface energy are means of the cell's two interfaces. The interface energy is against the bulk semiconductor and the strained contact, whose strain energy is the learned potential's, at the chemical potentials given, which are in the middle of any range that is left free, and against the pure element for any added atoms. That with no reservoir has each cell at the potentials that favour it least, of those that the two crystals allow with the difference between the two mixed elements held as given. A relaxation has settled once its forces are under 0.12 eV/Å and the next step promises under 0.03 eV, or once they are under 0.35 eV/Å and two steps have gained under 0.03 eV.", "check_against_measurements": {"summary": "This method failed its comparison with measurements on such contacts. Against 47 published barriers of cleanly laid contacts on III–V crystals, nearly all pure metals and two on an antimony-covered face, it was 0.30 eV off (root mean square), and 0.19 eV too low on average. The difference between two contacts on one crystal was 0.22 eV off, which is worse than the 0.17 eV of predicting none, though the difference between two semiconductors under one metal did beat that. These compounds, the ordered alloys and interface energies are unchecked. So these values are this method's, and aren't known to be a real contact's.", "properties": {}}, "notes": ["every interface is clean and at 0 K; the search lets the outer 3 to 4 Å of each crystal mix, which for a reactive metal can take up most or all of the contact, as that may be only 11 Å thick", "the search is short and can miss the lowest arrangement, and the barriers have no image lowering or band bending", "the k-mesh is shifted to leave out the zone's centre, so states at a band's very edge aren't sampled; a negative barrier means that the Fermi level lies in the band, and its size is rough", "VASP supplied the band edges' small steps from the k-mesh to the true extrema, and the spin–orbit shift", "the two mixed elements' chemical potentials differ as the energies of formation of InP and AlP do, or as nearly as the contact allows", "InAlP₂ is an ordered crystal, which stands for the alloy with equal parts"], "caution": "Some of these results are doubtful; see the notes after them.", "electron_barrier_eV": 1.06, "hole_barrier_eV": 1.17, "hse06_band_gap_eV": 2.23, "interface_energy_J_per_m2": -2.23, "interface_energy_with_no_reservoir_J_per_m2": -1.79, "values_are": "means over the cells", "cells_without_a_result": 0, "barrier_standard_error_eV": 0.29, "barrier_standard_error_is": "from the difference between a cell's two interfaces", "chemical_potentials_against_the_elements_eV": {"In": -0.36, "Al": -1.1, "P": -0.36, "W": -0.16, "N": -0.16}, "cells": [{"contact_face": "(0001)", "contact_strains_percent": [-0.5, -4.2], "area_angstrom2": 80.5, "formula": "Al27In20N60P40W48", "electron_barrier_eV": 1.06, "hole_barrier_eV": 1.17, "interface_energy_J_per_m2": -2.23, "rough_electron_barriers_at_the_semiconductors_upper_and_lower_faces_from_the_field_in_its_middle_eV": [0.77, 1.35], "k_mesh": [6, 2, 1], "largest_force_eV_per_angstrom": 0.222, "relaxation_settled": true, "thickest_mixed_layer_angstrom": 0.0, "contact_atoms": 108, "contact_atoms_over_3.6_angstrom_from_the_semiconductors": 60, "structure_from_the_learned_potential": {"lattice_angstrom": [[4.012, 4.012, 0.0], [-12.035, 8.024, 0.0], [1.46, -0.742, 37.428]], "species": ["N", "N", "N", "N", "N", "N", "N", "N", "N", "N", "N", "N", "W", "W", "W", "W", "W", "W", "W", "W", "W", "W", "W", "W", "N", "N", "N", "N", "N", "N", "N", "N", "N", "N", "N", "N", "Al", "Al", "Al", "Al", "Al", "Al", "P", "P", "P", "P", "P", "In", "In", "In", "In", "In", "P", "P", "P", "P", "P", "Al", "Al", "Al", "Al", "Al", "P", "P", "P", "P", "P", "In", "In", "In", "In", "In", "P", "P", "P", "P", "P", "Al", "Al", "Al", "Al", "Al", "P", "P", "P", "P", "P", "In", "In", "In", "In", "In", "P", "P", "P", "P", "P", "Al", "Al", "Al", "Al", "Al", "P", "P", "P", "P", "P", "In", "In", "In", "In", "In", "P", "P", "P", "P", "P", "Al", "Al", "Al", "Al", "Al", "Al", "N", "N", "N", "N", "N", "N", "N", "N", "N", "N", "N", "N", "W", "W", "W", "W", "W", "W", "W", "W", "W", "W", "W", "W", "N", "N", "N", "N", "N", "N", "N", "N", "N", "N", "N", "N", "W", "W", "W", "W", "W", "W", "W", "W", "W", "W", "W", "W", "N", "N", "N", "N", "N", "N", "N", "N", "N", "N", "N", "N", "W", "W", "W", "W", "W", "W", "W", "W", "W", "W", "W", "W"], "cartesian_positions_angstrom": [[1.784, 3.241, -17.085], [-6.206, 5.259, -17.078], [1.151, 5.917, -17.083], [-1.54, 6.572, -17.085], [-6.897, 7.936, -17.068], [-7.548, 10.626, -17.046], [-4.238, 7.27, -17.06], [-9.567, 8.593, -17.032], [-0.201, 1.242, -17.037], [-0.9, 3.909, -17.055], [-3.545, 4.587, -17.033], [-4.884, 9.938, -17.008], [0.664, 4.382, -15.687], [-2.67, 7.711, -15.688], [-8.01, 9.083, -15.633], [3.33, 3.705, -15.628], [-3.998, 3.001, -15.643], [-7.343, 6.368, -15.602], [-5.356, 8.399, -15.594], [-4.651, 5.72, -15.594], [-1.318, 2.316, -15.573], [1.347, 1.68, -15.564], [-2.012, 5.049, -15.573], [-10.005, 7.038, -15.532], [-6.93, 7.933, -14.373], [-6.216, 5.247, -14.384], [1.731, 3.283, -14.366], [-1.545, 6.624, -14.367], [-4.206, 7.293, -14.347], [-9.499, 8.601, -14.321], [-7.595, 10.655, -14.292], [-0.831, 3.902, -14.3], [-0.178, 1.19, -14.284], [1.099, 5.886, -14.206], [-3.617, 4.518, -14.206], [-8.805, 5.936, -14.15], [-5.291, 4.112, -13.256], [-2.37, 3.473, -13.234], [-8.301, 7.775, -13.003], [0.641, 4.197, -12.981], [-11.876, 7.945, -12.863], [-4.465, 8.401, -12.838], [-6.326, 8.075, -11.444], [-10.034, 7.959, -11.378], [2.303, 4.044, -11.365], [-2.47, 8.119, -11.323], [-1.413, 4.008, -11.265], [-2.056, 6.041, -9.907], [-9.998, 10.008, -9.885], [-6.079, 6.138, -9.853], [-6.097, 10.007, -9.808], [-1.876, 2.002, -9.778], [0.006, 6.059, -8.372], [-4.042, 6.005, -8.335], [-8.065, 6.026, -8.281], [-8.06, 10.025, -8.241], [0.091, 2.006, -8.234], [0.014, 4.052, -7.011], [-4.009, 8.022, -7.006], [-4.013, 4.013, -7.009], [-8.037, 8.016, -6.967], [-8.012, 12.034, -6.958], [-10.027, 8.017, -5.668], [-2.003, 8.017, -5.707], [-6.011, 8.015, -5.7], [2.002, 4.028, -5.692], [-2.001, 4.02, -5.716], [-6.018, 10.03, -4.14], [-2.006, 6.018, -4.14], [-6.018, 6.018, -4.14], [2.006, 2.006, -4.14], [-2.006, 2.006, -4.14], [-8.024, 6.018, -2.588], [-0.0, 6.018, -2.588], [-4.012, 6.018, -2.588], [-8.024, 10.03, -2.588], [-0.0, 2.006, -2.588], [-8.024, 8.024, -1.294], [-4.012, 4.012, -1.294], [-4.012, 8.024, -1.294], [0.0, 0.0, -1.294], [-0.0, 4.012, -1.294], [-10.03, 8.024, 0.0], [-2.006, 8.024, 0.0], [-6.018, 8.024, 0.0], [2.006, 4.012, 0.0], [-2.006, 4.012, 0.0], [-6.018, 10.03, 1.552], [-2.006, 6.018, 1.552], [-6.018, 6.018, 1.552], [2.006, 2.006, 1.552], [-2.006, 2.006, 1.552], [-8.024, 6.018, 3.104], [-0.0, 6.018, 3.104], [-4.012, 6.018, 3.104], [-8.024, 10.03, 3.104], [-0.0, 2.006, 3.104], [-8.024, 8.024, 4.398], [-4.012, 4.012, 4.398], [-4.012, 8.024, 4.398], [0.0, 0.0, 4.398], [-0.0, 4.012, 4.398], [-10.003, 8.097, 5.732], [-2.002, 8.005, 5.678], [-6.05, 7.95, 5.725], [2.006, 4.015, 5.688], [-2.002, 4.008, 5.681], [-6.042, 10.03, 7.152], [-2.021, 2.006, 7.237], [-1.949, 6.013, 7.233], [-5.954, 5.928, 7.312], [1.932, 2.09, 7.339], [-4.079, 9.397, 8.635], [-7.975, 10.547, 8.71], [-3.909, 5.737, 8.796], [-0.092, 2.286, 8.84], [0.019, 6.005, 8.828], [-3.687, 3.859, 10.283], [-0.129, 0.506, 10.356], [-0.315, 4.21, 10.389], [-3.918, 7.433, 10.403], [-8.469, 6.353, 10.592], [-7.676, 9.49, 10.679], [-2.073, 3.871, 11.559], [-8.076, 7.88, 11.64], [-6.058, 9.903, 11.679], [-5.328, 7.23, 11.733], [-1.36, 1.119, 11.722], [-10.822, 8.528, 11.749], [-4.732, 4.484, 11.722], [-7.468, 5.182, 11.77], [-8.74, 10.56, 11.776], [-0.091, 5.788, 11.767], [-2.786, 6.612, 11.773], [0.576, 3.235, 11.805], [-2.518, 2.289, 12.937], [-5.847, 5.658, 12.962], [-6.502, 8.308, 13.006], [-9.241, 8.976, 13.019], [-3.188, 4.987, 12.989], [-1.196, 6.975, 13.013], [2.15, 3.639, 13.028], [0.144, 1.646, 13.056], [-7.192, 10.998, 13.079], [-0.55, 4.311, 13.102], [-8.552, 6.325, 13.14], [-3.864, 7.672, 13.138], [-4.751, 4.533, 14.435], [-1.417, 1.185, 14.448], [-8.089, 7.882, 14.49], [-2.106, 3.837, 14.451], [-8.762, 10.531, 14.487], [-5.426, 7.186, 14.488], [-10.771, 8.538, 14.497], [-0.064, 5.866, 14.482], [-6.081, 9.851, 14.52], [-2.733, 6.519, 14.503], [0.591, 3.196, 14.515], [-7.41, 5.213, 14.538], [-6.55, 8.309, 15.962], [-3.874, 7.65, 15.995], [-8.547, 6.323, 16.027], [-5.86, 5.645, 15.949], [-3.213, 4.961, 15.941], [-0.54, 4.309, 15.984], [2.157, 3.645, 15.941], [-1.184, 6.996, 15.94], [-2.529, 2.301, 15.917], [0.132, 1.626, 15.974], [-9.217, 8.983, 15.974], [-7.211, 10.989, 15.98], [-6.09, 9.866, 17.452], [-7.427, 5.185, 17.453], [-8.098, 7.862, 17.457], [-5.422, 7.193, 17.442], [-2.746, 6.52, 17.425], [-0.075, 5.852, 17.41], [-1.418, 1.174, 17.407], [-4.754, 4.518, 17.426], [-2.086, 3.848, 17.413], [0.591, 3.179, 17.422], [-8.767, 10.533, 17.422], [-10.777, 8.528, 17.439], [-6.552, 8.32, 18.892], [-3.872, 7.656, 18.906], [-8.547, 6.306, 18.947], [-5.889, 5.635, 18.895], [-3.194, 4.97, 18.886], [-0.548, 4.288, 18.907], [2.134, 3.631, 18.858], [-1.203, 6.975, 18.86], [-2.534, 2.301, 18.859], [0.137, 1.629, 18.902], [-9.233, 8.973, 18.912], [-7.223, 10.995, 18.896]]}, "structure_relaxed_in_r2scan": {"lattice_angstrom": [[4.012, 4.012, 0.0], [-12.035, 8.024, 0.0], [1.342, -0.807, 38.631]], "species": ["N", "N", "N", "N", "N", "N", "N", "N", "N", "N", "N", "N", "W", "W", "W", "W", "W", "W", "W", "W", "W", "W", "W", "W", "N", "N", "N", "N", "N", "N", "N", "N", "N", "N", "N", "N", "Al", "Al", "Al", "Al", "Al", "Al", "P", "P", "P", "P", "P", "In", "In", "In", "In", "In", "P", "P", "P", "P", "P", "Al", "Al", "Al", "Al", "Al", "P", "P", "P", "P", "P", "In", "In", "In", "In", "In", "P", "P", "P", "P", "P", "Al", "Al", "Al", "Al", "Al", "P", "P", "P", "P", "P", "In", "In", "In", "In", "In", "P", "P", "P", "P", "P", "Al", "Al", "Al", "Al", "Al", "P", "P", "P", "P", "P", "In", "In", "In", "In", "In", "P", "P", "P", "P", "P", "Al", "Al", "Al", "Al", "Al", "Al", "N", "N", "N", "N", "N", "N", "N", "N", "N", "N", "N", "N", "W", "W", "W", "W", "W", "W", "W", "W", "W", "W", "W", "W", "N", "N", "N", "N", "N", "N", "N", "N", "N", "N", "N", "N", "W", "W", "W", "W", "W", "W", "W", "W", "W", "W", "W", "W", "N", "N", "N", "N", "N", "N", "N", "N", "N", "N", "N", "N", "W", "W", "W", "W", "W", "W", "W", "W", "W", "W", "W", "W"], "cartesian_positions_angstrom": [[1.835, 3.226, -16.926], [-6.088, 5.27, -16.936], [1.284, 5.983, -16.847], [-1.433, 6.519, -16.818], [-6.763, 7.923, -17.042], [-7.426, 10.633, -17.009], [-4.171, 7.298, -16.852], [-9.464, 8.641, -17.053], [-0.104, 1.325, -16.912], [-0.879, 3.956, -16.862], [-3.496, 4.602, -16.777], [-4.738, 9.916, -17.047], [0.772, 4.388, -15.688], [-2.586, 7.722, -15.638], [-7.894, 9.09, -15.652], [3.439, 3.717, -15.699], [-3.915, 3.014, -15.555], [-7.221, 6.383, -15.594], [-5.256, 8.416, -15.544], [-4.582, 5.76, -15.502], [-1.212, 2.361, -15.494], [1.447, 1.723, -15.549], [-1.928, 5.073, -15.452], [-9.903, 7.049, -15.576], [-6.854, 7.954, -14.36], [-6.152, 5.277, -14.31], [1.871, 3.298, -14.368], [-1.466, 6.65, -14.265], [-4.13, 7.322, -14.274], [-9.4, 8.606, -14.354], [-7.485, 10.655, -14.344], [-0.728, 3.923, -14.204], [-0.072, 1.19, -14.282], [1.219, 5.914, -14.132], [-3.539, 4.533, -14.094], [-8.727, 5.976, -14.143], [-5.229, 4.137, -13.201], [-2.269, 3.489, -13.163], [-8.261, 7.758, -13.067], [0.808, 4.241, -13.055], [-11.845, 7.912, -12.942], [-4.407, 8.44, -12.821], [-6.303, 8.073, -11.479], [-10.006, 7.938, -11.443], [2.359, 4.017, -11.369], [-2.449, 8.133, -11.296], [-1.383, 3.992, -11.17], [-2.08, 6.034, -9.88], [-10.003, 9.972, -9.916], [-6.07, 6.159, -9.838], [-6.099, 10.006, -9.835], [-1.899, 1.969, -9.761], [-0.007, 6.04, -8.34], [-4.054, 6.01, -8.294], [-8.076, 6.029, -8.283], [-8.064, 10.022, -8.255], [0.099, 1.989, -8.236], [0.012, 4.033, -7.006], [-4.016, 8.03, -7.003], [-4.017, 4.001, -6.999], [-8.042, 8.015, -6.978], [-8.009, 12.025, -6.964], [-10.027, 8.016, -5.663], [-2.011, 8.02, -5.694], [-6.02, 8.02, -5.691], [2.008, 4.023, -5.686], [-2.004, 4.016, -5.703], [-6.018, 10.03, -4.14], [-2.006, 6.018, -4.14], [-6.018, 6.018, -4.14], [2.006, 2.006, -4.14], [-2.006, 2.006, -4.14], [-8.024, 6.018, -2.588], [0.0, 6.018, -2.588], [-4.012, 6.018, -2.588], [-8.024, 10.03, -2.588], [0.0, 2.006, -2.588], [-8.024, 8.024, -1.294], [-4.012, 4.012, -1.294], [-4.012, 8.024, -1.294], [0.0, 0.0, -1.294], [0.0, 4.012, -1.294], [-10.03, 8.024, 0.0], [-2.006, 8.024, 0.0], [-6.018, 8.024, 0.0], [2.006, 4.012, 0.0], [-2.006, 4.012, 0.0], [-6.018, 10.03, 1.552], [-2.006, 6.018, 1.552], [-6.018, 6.018, 1.552], [2.006, 2.006, 1.552], [-2.006, 2.006, 1.552], [-8.024, 6.018, 3.104], [0.0, 6.018, 3.104], [-4.012, 6.018, 3.104], [-8.024, 10.03, 3.104], [0.0, 2.006, 3.104], [-8.024, 8.024, 4.398], [-4.012, 4.012, 4.398], [-4.012, 8.024, 4.398], [0.0, 0.0, 4.398], [0.0, 4.012, 4.398], [-10.012, 8.114, 5.721], [-1.996, 8.016, 5.684], [-6.046, 7.949, 5.715], [2.002, 4.026, 5.694], [-2.002, 4.014, 5.695], [-6.028, 10.041, 7.123], [-2.028, 2.01, 7.25], [-1.939, 6.028, 7.241], [-5.92, 5.942, 7.32], [1.902, 2.095, 7.334], [-4.069, 9.369, 8.578], [-7.978, 10.567, 8.68], [-3.883, 5.746, 8.834], [-0.109, 2.283, 8.877], [0.017, 6.005, 8.874], [-3.672, 3.86, 10.312], [-0.15, 0.474, 10.364], [-0.315, 4.206, 10.415], [-3.898, 7.418, 10.463], [-8.481, 6.296, 10.531], [-7.688, 9.458, 10.603], [-2.094, 3.835, 11.576], [-8.091, 7.855, 11.545], [-6.079, 9.862, 11.581], [-5.351, 7.183, 11.69], [-1.373, 1.115, 11.704], [-10.818, 8.51, 11.693], [-4.739, 4.437, 11.718], [-7.471, 5.121, 11.69], [-8.746, 10.552, 11.688], [-0.095, 5.758, 11.764], [-2.783, 6.543, 11.772], [0.576, 3.195, 11.782], [-2.527, 2.247, 12.941], [-5.88, 5.619, 12.914], [-6.53, 8.277, 12.924], [-9.233, 8.967, 12.939], [-3.209, 4.955, 13.004], [-1.211, 6.928, 13.005], [2.16, 3.604, 12.988], [0.16, 1.603, 13.03], [-7.196, 10.966, 12.992], [-0.541, 4.262, 13.085], [-8.542, 6.29, 13.06], [-3.873, 7.638, 13.125], [-4.811, 4.492, 14.399], [-1.403, 1.128, 14.431], [-8.089, 7.886, 14.248], [-2.118, 3.817, 14.428], [-8.728, 10.494, 14.327], [-5.49, 7.177, 14.313], [-10.708, 8.47, 14.439], [-0.117, 5.831, 14.454], [-6.072, 9.808, 14.309], [-2.775, 6.479, 14.389], [0.61, 3.158, 14.474], [-7.385, 5.234, 14.297], [-6.19, 8.232, 15.924], [-4.066, 7.613, 17.338], [-8.63, 6.427, 17.363], [-6.067, 5.65, 15.869], [-3.373, 5.03, 15.917], [-0.585, 4.296, 15.936], [2.234, 3.522, 15.841], [-1.381, 7.015, 15.916], [-2.564, 2.276, 15.822], [0.185, 1.543, 15.869], [-9.016, 8.678, 15.89], [-6.979, 10.878, 15.873], [-6.019, 9.775, 18.838], [-7.424, 5.087, 18.875], [-8.219, 7.835, 18.928], [-5.304, 7.085, 18.924], [-1.876, 5.489, 19.4], [-0.139, 5.915, 17.136], [-1.389, 1.119, 17.132], [-4.928, 4.625, 17.195], [-2.198, 3.825, 17.124], [0.667, 3.118, 17.123], [-8.596, 10.339, 17.063], [-10.984, 8.711, 19.032], [-6.565, 8.281, 20.13], [-3.747, 7.481, 20.173], [-8.58, 6.278, 20.216], [-5.814, 5.472, 20.138], [-3.168, 4.381, 20.232], [-0.276, 4.456, 20.215], [1.64, 3.637, 18.81], [-1.085, 7.081, 18.679], [-2.521, 2.293, 18.675], [-0.057, 1.672, 20.268], [-9.345, 9.065, 20.206], [-7.543, 10.946, 18.653]]}}], "notes_on_the_results": {"notes": ["in the cell part of the thin contact has sheared or left its crystal's sites, and the interface energy includes what that gained", "in the cell the relaxation counts as settled only because its last two steps gained under 0.03 eV, so its energy could fall further", "a negative interface energy may mean that the two crystals gain by reacting, or may come from where a free chemical potential was put in its range. The barrier is that of the arrangements found, and another search could give a different one", "the search could add or remove atoms at the chemical potentials given, as if from a reservoir, and the interface energy includes what that gained; had the two crystals been their only source, with pure elements left over or the alloy's proportions shifted, the same cells would give −1.79 J/m², or less if those elements reacted in turn", "along (001) this ordered alloy is a stack of pure planes, and the search tried only three of each face's four endings, so which parent compound's layer meets the contact, and a surplus of up to a plane, may come from that limit or from only a slight preference"]}, "run_times": ["structure search with the learned potential PET-MAD, 6 runs (144 to 198 atoms): 571 to 1,169 s each on 16 vCPUs (AMD EPYC, Intel Xeon).", "r²SCAN relaxation in our DFT code (195 atoms): 1,044 s on 16 vCPUs (Intel Xeon).", "structure search with the learned potential PET-MAD (194 atoms): 1,110 s on 16 vCPUs (Intel Xeon).", "r²SCAN relaxation of a contact's cell in our DFT code (195 atoms): 1,968 s on 16 vCPUs (Intel Xeon).", "r²SCAN single point of a contact's cell in our DFT code (195 atoms): 147 s on 32 vCPUs (Intel Xeon).", "r²SCAN single point of the bulk semiconductor in our DFT code (4 atoms): 5 s on 16 vCPUs (Intel Xeon).", "r²SCAN single points of the bulk references in our DFT code, 3 runs (1 to 4 atoms): 5 to 9 s each on 8 vCPUs (AMD EPYC, Intel Xeon).", "r²SCAN single points of the bulk references in our DFT code, 4 runs (1 to 4 atoms): 4 to 7 s each on 16 vCPUs (AMD EPYC)."]}